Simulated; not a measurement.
{"formula": "LaAgMgTe3", "space_group": "P2_1/m", "property": "lattice thermal conductivity", "of": {"temperature_K": 600}, "method": {"name": "the phonons' Boltzmann equation with three-phonon, four-phonon and isotope scattering, and wave-like tunnelling between branches, on forces from r²SCAN+rVV10", "program": "The DFT code, phono3py 4.13 and FourPhonon 1.3, with our own scripts for the force constants", "known_error": "In our tests near 300 K, some in PBEsol, crystals that were too anharmonic for this method or had imaginary modes came out at 0.3 to 4 times the measured value."}, "notes": ["The crystal is taken as perfectly ordered, and any mixing of its elements on one kind of site, as in a solid solution, would usually lower the conductivity, and greatly if their masses differ widely.", "An element's sites are numbered in the order in which the structure lists them.", "Wavevectors q are in the reciprocal axes of the conventional cell.", "The values leave out spin–orbit coupling.", "The remaining notes are on the crystal's structure and ground state.", "r²SCAN+rVV10 puts Cu's and Ag's filled d levels too high, so such a compound's gap is typically 0.6 to 1.1 eV too narrow, and can close.", "With spin–orbit coupling a gap in r²SCAN+rVV10 is usually too narrow, so it needn't be nearer the real one than the gap without."], "caution": "Some of these results are doubtful; see the notes after them.", "values": {"conductivity_W_per_m_K": null}, "structure": {"cell": {"a": 8.471, "b": 4.33, "c": 9.652, "beta": 103.38}, "sites": [["Ag", "2e", 0.0807, 0.25, 0.0793], ["La", "2e", 0.1935, 0.25, 0.749], ["Mg", "2e", 0.6661, 0.25, 0.6583], ["Te", "2e", 0.0952, 0.25, 0.3721], ["Te", "2e", 0.5727, 0.25, 0.3503], ["Te", "2e", 0.726, 0.25, 0.9812]], "relaxed_in": "r²SCAN+rVV10", "starting_structure": "a calculated one from the Alexandria database"}, "ground_state": {"method": "r²SCAN+rVV10", "program": "dft", "energy_above_hull_meV_per_atom": 30, "magnetic_order": "none"}, "notes_on_the_results": {"notes": ["The conductivity isn't settled, since in displacements as large as thermal motion's at 600 K the cubic forces are 31.7% of the harmonic ones, and we trust force constants of the lattice at rest only up to 30%. The fitted force constants give no imaginary phonon.", "Its phonons' widths are on average 11.1% of their frequencies, where we trust this perturbation theory only up to 8%. The solution itself came to 0.53 W/(m K), as a mean over directions. That and the figures below may be far off, and count as no values. In our tests, crystals that were too anharmonic mostly came out at 0.4 to 0.9 times their measured conductivities, but CuI at 4 times. The force constants were fitted to the forces in 118 randomly displaced supercells, with Born charges found by perturbation theory with r²SCAN.", "By direction, the solution came to 0.45 W/(m K) along a, 0.72 along b and 0.44 along c, and its principal values are 0.40, 0.48 and 0.72. The lowest lies 36° from the normal to a and b.", "The heat capacity is 1.43 MJ/(m³ K). In displacements as large as classical thermal motion's, the cubic forces are 32% of the harmonic ones. The strongest bonds set that figure, which says little of a loosely held atom. Over all the modes, most of which carry little heat, the phonons' widths are on average 11.1% of their frequencies. Four-phonon collisions make 15% of the scattering of those that carry the heat.", "Half of the heat is carried by phonons below 28 cm⁻¹, and nine tenths below 98, in a spectrum that reaches 227. Half is carried by free paths of over 6.0 nm, in modes that hold 0.83% of the heat capacity. Half is carried by phonons that are faster than 1.5 km/s, and half by those that live longer than 4.0 ps. These medians follow whichever modes still carry the heat, so more scattering can raise them.", "By frequency, in steps of 20 cm⁻¹ from zero, the shares of the heat are 34, 31, 14, 6, 6 and 5%, with 5% above 120. By branch, counted from the lowest at each wavevector, the first 6 carry 26, 20, 19, 6, 3 and 3%, and the other 30 together 23%.", "These are the 8 modes with the largest shares of the heat on this mesh of 735 wavevectors, each with its number of equivalent wavevectors, its frequency, speed and lifetime, and their joint share: branch 1 at q = (0, 0, 1/7), ×2, 9 cm⁻¹, 1.6 km/s, 100 ps, 4.5%; branch 1 at q = (1/7, 0, 0), ×2, 10 cm⁻¹, 1.8 km/s, 60 ps, 3.5%; branch 3 at q = (0, 1/15, 0), ×2, 19 cm⁻¹, 3.6 km/s, 14 ps, 3.1%; branch 1 at q = (1/7, 1/15, 0), ×4, 13 cm⁻¹, 1.6 km/s, 33 ps, 2.4%; branch 1 at q = (0, 1/15, 0), ×2, 10 cm⁻¹, 1.9 km/s, 41 ps, 2.4%; branch 3 at q = (1/7, 0, −1/7), ×2, 23 cm⁻¹, 3.0 km/s, 14 ps, 2.3%; branch 2 at q = (0, 0, 1/7), ×2, 9 cm⁻¹, 1.8 km/s, 39 ps, 2.1%; branch 3 at q = (0, 1/15, 1/7), ×4, 26 cm⁻¹, 3.2 km/s, 6.8 ps, 2.0%. The modes nearest Γ also stand for the longer waves that the mesh misses, so their shares, and those of the lowest frequencies, depend on the mesh.", "It would be 12% higher without four-phonon scattering, the same with one isotope of each element, and the same by relaxation times. Tunnelling between modes gives 34% of it, or 0.18 W/(m K), which is left out of the shares of the heat above. Our own correction for the longest sound waves, which phono3py's mesh samples poorly, gives 9% of the conductivity. In grains of 100 nm, whose walls scatter every phonon, it is 0.47 W/(m K), or 89% as much. That includes 0.18 W/(m K) of tunnelling, which was calculated again with the walls' scattering added to the modes' widths. Of the heat in those grains, tunnelling aside, half is carried below 34 cm⁻¹ and nine tenths below 102, and the lowest three branches carry 59%. With tunnelling, the conductivity within such a grain is 0.40 W/(m K) along a, 0.66 along b and 0.37 along c. Tunnelling isn't calculated again for the mean values without four-phonon scattering and with one isotope of each element, but is held at 0.18 W/(m K).", "By the fitted force constants, the lowest optical mode at Γ is 29 cm⁻¹, moving the atoms mostly along a, with 50% of its kinetic energy on Te (29% on Te3 and 14% on Te1), 37% on Ag and 12% on La; and the lowest mode of the waves that double the cell, at q = (1/2, 0, 1/2), is 18 cm⁻¹, with 54% of its kinetic energy on Te (36% on Te3 and 13% on Te2) and 40% on Ag. Under 40 cm⁻¹ the fit can be off by tens of cm⁻¹, and can hide a weak instability. A mode can be low because its atoms are heavy, so these shares needn't show which atom is held most loosely.", "At 600 K its phonons are strongly damped. Heat then also shifts their frequencies, which is left out, and can change the value by a third or more.", "A separate calculation of its harmonic spectrum, by frozen waves, found no imaginary mode at its own wavevectors."]}, "run_times": {"this_property": ["Drawing of randomly displaced supercells: 1 s on 4 vCPUs (AMD EPYC).", "r²SCAN+rVV10 single point, 122 runs: from 8 s (36 atoms, 8 k-points) to 67 s (60 atoms, 18 k-points) on 16 vCPUs (AMD EPYC), summing to 39 min.", "r²SCAN DFPT permittivity and Born charges with their ground state (12 atoms, 72 k-points, further k-points of its own for the field's response): 2.1 min on 16 vCPUs (Intel Xeon).", "phono3py and FourPhonon, phonon Boltzmann transport with three-phonon scattering and randomly sampled four-phonon processes, after a fit of force constants to given forces (12 atoms, 735 three-phonon q-points): 5.0 min on 16 vCPUs (Intel Xeon).", "Together these used 12 vCPU-hours."]}}